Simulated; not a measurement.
{"formula": "C2H9GeNO", "space_group": "Pnma", "property": "orbital make-up of the electronic states", "method": {"name": "r²SCAN+rVV10, with Löwdin's projections of the states", "program": "our DFT code", "known_error": "In our tests on 61 crystals, our DFT code and VASP agreed within 0.05 eV on a centre and 1 point on a share nine times in ten, but another choice of orbitals often changes a share by 10 to 60% of itself, and typically moves a centre by 0.1 eV, or by 0.3 for an early metal's d and 0.7 for a metal's p."}, "notes": ["Our DFT code projects the states on free atoms' orbitals, made orthogonal by Löwdin's method, and our own script averages over energy, so counts and shares are approximate.", "A shell's centre is the mean energy of the middle 80% of its filled states, over all its element's atoms, and its marks are the means around their 10% and 90% points. Its count includes its share of the bonds, so a formally empty shell has one too.", "What a shell has below the lowest energy that is counted, as in the 2s bands of N, O and F, is left out, so its count can be short.", "Energies are from the valence-band top, and states are counted down to −12 eV, or −17 for Ge 4s. A shell may have gaps between its marks, so its centre is a mean and needn't be a level. Weight in a distant band can pull a mark far out, and the centre too.", "The shares of the highest filled and the lowest empty state are means over any states that are degenerate with them. Those within 0.3 eV can differ, since a flatter band nearby can outweigh that state.", "The rest of the states lies in shells that aren't named, such as most elements' outer s, or in no orbital, as between the atoms.", "The remaining notes are on the crystal's structure and ground state.", "In a crystal of molecules, the gap in r²SCAN+rVV10 was typically 35 to 45% narrower than by G₀W₀ in our tests."], "values": {"filled_shells": {"N 2p": {"electrons_per_atom": 3.0, "centre_eV": -4.16, "lower_mark_eV": -7.6, "upper_mark_eV": -0.3}, "H 1s": {"electrons_per_atom": 0.8, "centre_eV": -5.13, "lower_mark_eV": -9.7, "upper_mark_eV": -2.6}, "Ge 4s": {"electrons_per_atom": 1.0, "centre_eV": -9.29, "lower_mark_eV": -11.0, "upper_mark_eV": -7.1}, "Ge 4p": {"electrons_per_atom": 2.1, "centre_eV": -3.98, "lower_mark_eV": -6.2, "upper_mark_eV": -3.2}, "C 2p": {"electrons_per_atom": 3.1, "centre_eV": -5.58, "lower_mark_eV": -8.0, "upper_mark_eV": -3.8}, "O 2p": {"electrons_per_atom": 4.6, "centre_eV": -3.82, "lower_mark_eV": -8.5, "upper_mark_eV": -1.1}}, "shares_within_0.3_eV_of_the_valence_band_top_percent": {"N 2p": 53, "O 2p": 20, "H 1s": 13, "C 2p": 4, "Ge 4p": 1, "the rest": 9}, "shares_within_0.3_eV_of_the_conduction_band_bottom_percent": {"H 1s": 41, "Ge 4s": 18, "Ge 4p": 12, "C 2p": 4, "N 2p": 2, "O 2p": 1, "the rest": 22}, "shares_of_the_highest_filled_state_percent": {"N 2p": 51, "O 2p": 23, "H 1s": 13, "C 2p": 4, "the rest": 9}, "shares_of_the_lowest_empty_state_percent": {"H 1s": 40, "Ge 4s": 18, "Ge 4p": 13, "C 2p": 3, "N 2p": 2, "O 2p": 1, "the rest": 22}}, "structure": {"cell": {"a": 7.913, "b": 9.465, "c": 6.941}, "sites": [["N", "4c", 0.244, 0.25, 0.1089], ["H", "4c", 0.1302, 0.25, 0.5773], ["H", "8d", 0.0123, 0.6152, 0.1448], ["H", "8d", 0.0414, 0.6198, 0.661], ["H", "8d", 0.2013, 0.6202, 0.8411], ["H", "8d", 0.2379, 0.5309, 0.6204], ["Ge", "4c", 0.0725, 0.25, 0.7863], ["C", "8d", 0.1784, 0.6231, 0.686], ["O", "4c", 0.2796, 0.25, 0.9034]], "relaxed_in": "r²SCAN+rVV10", "starting_structure": "a measured one from the Crystallography Open Database"}, "ground_state": {"method": "r²SCAN+rVV10", "program": "our DFT code", "energy_above_hull_meV_per_atom": 333, "magnetic_order": "none"}, "notes_on_the_results": {"notes": ["The remaining notes are on the crystal's structure and ground state.", "Its volume ends 7% smaller than in the measured structure from which it began. The calculation leaves out thermal and zero-point expansion."]}, "run_times": {"this_property": ["Our DFT code, r²SCAN+rVV10 single point with density of states (56 atoms, 48 k-points, 336-point k-mesh for the density of states): 42 s on 16 vCPUs (AMD EPYC)."]}}